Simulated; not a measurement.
{"formula": "InGaAs2", "space_group": "R3m", "property": "electric field gradients and quadrupole couplings", "method": {"name": "r²SCAN+rVV10", "program": "dft", "known_error": "In our tests on 74 crystals, 83 quadrupole couplings of various elements lay typically 10% from the measured ones, and within 25% four times in five, though small ones can be far off."}, "notes": ["The gradients are for atoms at rest. Vzz is the tensor's principal value of largest size. A coupling is the size of eQVzz/h, for the isotope's tabulated quadrupole moment Q (Stone, IAEA, INDC(NDS)-0833, 2021). A site's number counts its element's sites in the structure's order.", "Spin–orbit coupling is left out, which can move the gradients at and beside In. In our tests it moved some heavy elements' by next to nothing, and Bi's in Bi₂Se₃ by over half."], "caution": "The crystal's structure or ground state is in some doubt; see the notes after the results.", "structure": {"cell": {"a": 4.147, "c": 20.384}, "sites": [["In", "3a", 0, 0, 0], ["Ga", "3a", 0, 0, 0.4995], ["As", "3a", 0, 0, 0.1291], ["As", "3a", 0, 0, 0.619]], "relaxed_in": "r²SCAN+rVV10", "starting_structure": "a calculated one from the Alexandria database"}, "values": {"sites": {"In": {"Vzz_1e21_V_per_m2": 0.52, "asymmetry": 0.0, "isotope": "115In", "quadrupole_coupling_size_MHz": 9.67, "highest_NQR_line_MHz": 1.61}, "Ga": {"Vzz_1e21_V_per_m2": -1.19, "asymmetry": 0.0, "isotope": "69Ga", "quadrupole_coupling_size_MHz": 4.93, "highest_NQR_line_MHz": 2.47}, "As1": {"Vzz_1e21_V_per_m2": -2.59, "asymmetry": 0.0, "Vzz_axis": "along c (towards a neighbouring In)", "isotope": "75As", "quadrupole_coupling_size_MHz": 19.5, "highest_NQR_line_MHz": 9.75}, "As2": {"Vzz_1e21_V_per_m2": 3.36, "asymmetry": 0.0, "Vzz_axis": "along c (towards a neighbouring Ga)", "isotope": "75As", "quadrupole_coupling_size_MHz": 25.3, "highest_NQR_line_MHz": 12.6}}}, "ground_state": {"method": "r²SCAN+rVV10", "program": "dft", "energy_above_hull_meV_per_atom": 34, "magnetic_order": "none"}, "notes_on_the_results": {"notes": ["By Löwdin's projections, As1's p orbital along the axis of Vzz holds 1.24 electrons, and the two across it 1.20 each on average; As2's p orbital along the axis of Vzz holds 1.21 electrons, and the two across it 1.27 each on average. These counts move charge from anions to cations, so they compare only between sites with like neighbours, and to about 0.03 electron. In our tests an imbalance of under 0.2 electron followed the gradient poorly.", "The remaining notes are on the crystal's structure and ground state.", "Another structure of this formula, one from Alexandria in space group I-42d, lies 25 meV per atom below the crystal.", "In r²SCAN+rVV10, a gap as narrow as this crystal's is often half the real one, or less."]}, "run_times": {"this_property": ["r²SCAN+rVV10 single point with electric field gradients (4 atoms, 392 k-points): 8 s on 4 vCPUs (AMD EPYC).", "r²SCAN+rVV10 single point (4 atoms, 392 k-points): 14 s on 4 vCPUs (AMD EPYC).", "Together these used 88 vCPU-seconds."]}}